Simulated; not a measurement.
{"material": "amorphous Sn₀.₇Al₀.₃O₁.₈₅ on InGaAs₂", "family": "amorphous insulators on silicon, germanium and other cubic channels", "design": {"channel": "InGaAs2", "host": "Sn", "guest": "Al", "share": 0.3, "nitrogen": 0}, "what": "one cell of amorphous Sn₀.₇Al₀.₃O₁.₈₅", "formula": "Al12Sn28O74", "method": "Quenched from the melt with the learned potential PET-MAD, which also gave the vibrations, and relaxed with its cell in r²SCAN (our DFT code). The gap with vibrations is from one snapshot, so its difference from the gap at rest is noisy. A gap is at Γ. It passes over one filled level for every 20 anions, and up to as many empty ones that are spread over fewer than ten atoms. The optical permittivity is from r²SCAN in VASP.", "check_against_measurements": {"summary": "This method failed its check, against internal photoemission from one group on 12 channels and photoemission from seven groups on silicon. Between channels, a change in the insulator's conduction edge over the channel's valence edge was 0.68 eV off (root mean square), where 0.5 was allowed and predicting no change gives 0.70. A change of insulator was 0.69 eV off for electrons, against 0.64, and 0.87 for holes, against 0.92. Without silica, both were about twice as far off as predicting no change. Against internal photoemission, the conduction edges of insulators other than silica lay 0.5 eV too low on silicon, on average, and 0.5 eV too high on germanium. Barriers for holes were 0.7 eV too high on average, and Al₂O₃'s and HfO₂'s on silicon 0.9 to 2.3 eV too high. Nine of the alloy channels weren't compared, SiGe among them. The channel's gap, which the barrier for electrons subtracts, is unchecked, as are the density, the permittivity and the bonds.", "properties": {}}, "caveats": ["By our own rule, a cell is partly crystallised if its cations' strongest Bragg peak is over half a perfect crystal's. Glassy ones have 0.15 to 0.4 of it, and some lie between.", "The hybrid's gaps of these glasses can miss those of real films by about 2 eV either way. Silica's is 9.9 eV against a measured 8.9 (Afanas'ev and Stesmans, 2000)."], "quench_ps": 13.8, "partly_crystallised": false, "density_g_cm3": 5.25, "optical_permittivity_zz": 3.543, "gap_ev": {"r2scan": 1.947, "hse06": 2.98, "dielectric_dependent_pbe0": 4.03, "dielectric_dependent_pbe0_with_vibrations": 3.785}, "cations": {"Al": {"anions_around": 4.583, "median_bond_angstrom": 1.797}, "Sn": {"anions_around": 5.643, "median_bond_angstrom": 2.061}}, "largest_force_left_ev_angstrom": 0.057, "structure_from_learned_potential": {"lattice_angstrom": [[11.575, 0.0, 0.0], [0.0, 11.575, 0.0], [0.0, 0.0, 11.575]], "sites_fractional": [["O", 0.3084, 0.0879, 0.0302], ["O", 0.0568, 0.9727, 0.3091], ["O", 0.4527, 0.8636, 0.6883], ["O", 0.2034, 0.7293, 0.6896], ["Sn", 0.2685, 0.4485, 0.0175], ["Sn", 0.5821, 0.3442, 0.1438], ["Al", 0.4764, 0.6377, 0.1354], ["Sn", 0.9834, 0.8798, 0.8553], ["O", 0.182, 0.3343, 0.9038], ["O", 0.585, 0.2211, 0.9957], ["O", 0.8455, 0.2014, 0.9438], ["Sn", 0.2872, 0.8694, 0.7448], ["O", 0.8173, 0.4273, 0.4592], ["O", 0.4613, 0.2263, 0.167], ["O", 0.7463, 0.1528, 0.6131], ["Sn", 0.1875, 0.5527, 0.7161], ["Al", 0.6462, 0.8695, 0.4487], ["O", 0.4652, 0.2866, 0.7377], ["O", 0.6275, 0.5047, 0.3719], ["Al", 0.4653, 0.8224, 0.9593], ["O", 0.1368, 0.9512, 0.7963], ["Sn", 0.049, 0.7178, 0.594], ["O", 0.0963, 0.8389, 0.485], ["Sn", 0.7943, 0.0485, 0.0087], ["O", 0.489, 0.9696, 0.9181], ["O", 0.2926, 0.86, 0.3372], ["Sn", 0.4784, 0.0873, 0.0535], ["O", 0.0594, 0.4469, 0.3315], ["O", 0.6823, 0.2733, 0.7764], ["O", 0.627, 0.8594, 0.2864], ["O", 0.748, 0.9812, 0.4149], ["O", 0.8894, 0.9093, 0.9935], ["O", 0.9248, 0.6071, 0.0445], ["Sn", 0.4778, 0.4421, 0.6429], ["O", 0.4848, 0.4816, 0.1771], ["O", 0.1288, 0.1006, 0.5358], ["O", 0.0587, 0.1531, 0.0215], ["O", 0.9292, 0.8015, 0.7033], ["O", 0.8348, 0.2091, 0.3976], ["Sn", 0.9992, 0.5291, 0.1834], ["Sn", 0.5926, 0.933, 0.769], ["Sn", 0.1908, 0.1622, 0.1287], ["O", 0.5913, 0.3277, 0.5636], ["Sn", 0.8966, 0.2452, 0.239], ["O", 0.1409, 0.5518, 0.088], ["O", 0.2454, 0.3008, 0.4864], ["O", 0.292, 0.9925, 0.6267], ["O", 0.6659, 0.4295, 0.0127], ["Sn", 0.4522, 0.5105, 0.358], ["O", 0.3217, 0.799, 0.9014], ["Sn", 0.2029, 0.7012, 0.9993], ["Sn", 0.6755, 0.0258, 0.2608], ["Sn", 0.7865, 0.7497, 0.6148], ["O", 0.4914, 0.3372, 0.3587], ["O", 0.643, 0.0144, 0.0881], ["O", 0.3513, 0.6042, 0.0505], ["O", 0.0182, 0.5884, 0.727], ["Sn", 0.1386, 0.8279, 0.2796], ["Al", 0.4362, 0.9855, 0.5739], ["O", 0.2704, 0.1638, 0.2887], ["Sn", 0.0066, 0.2967, 0.9403], ["Sn", 0.5687, 0.351, 0.8817], ["O", 0.2229, 0.5668, 0.8829], ["Al", 0.599, 0.2076, 0.6602], ["O", 0.4541, 0.6709, 0.2868], ["O", 0.615, 0.6587, 0.0759], ["O", 0.9456, 0.3664, 0.1213], ["Sn", 0.4389, 0.1696, 0.3338], ["O", 0.9495, 0.4419, 0.8891], ["O", 0.687, 0.6326, 0.6732], ["O", 0.1601, 0.8217, 0.1096], ["Sn", 0.8219, 0.1649, 0.7713], ["Al", 0.6461, 0.6344, 0.8147], ["O", 0.7041, 0.7298, 0.457], ["O", 0.9028, 0.667, 0.5117], ["Al", 0.1531, 0.558, 0.3897], ["O", 0.9377, 0.0302, 0.7791], ["O", 0.0474, 0.7267, 0.9036], ["O", 0.2369, 0.1974, 0.7127], ["O", 0.0647, 0.2114, 0.2636], ["Sn", 0.6805, 0.3311, 0.4089], ["Al", 0.8186, 0.09, 0.4939], ["Sn", 0.4503, 0.8488, 0.2823], ["Al", 0.9486, 0.5919, 0.8795], ["Al", 0.0547, 0.9849, 0.461], ["Sn", 0.0832, 0.0998, 0.7056], ["O", 0.7273, 0.326, 0.2338], ["O", 0.6861, 0.8886, 0.6206], ["O", 0.8246, 0.0958, 0.1796], ["O", 0.4344, 0.5506, 0.5265], ["Al", 0.3038, 0.3059, 0.8032], ["O", 0.3067, 0.4316, 0.7058], ["O", 0.9865, 0.2391, 0.7595], ["Sn", 0.7575, 0.5787, 0.0593], ["O", 0.4482, 0.7993, 0.1068], ["O", 0.0845, 0.6629, 0.3009], ["O", 0.936, 0.0184, 0.5456], ["O", 0.5797, 0.769, 0.8627], ["O", 0.4986, 0.9062, 0.4573], ["Al", 0.2656, 0.1675, 0.5579], ["O", 0.5365, 0.0679, 0.6675], ["O", 0.5524, 0.5053, 0.7958], ["O", 0.278, 0.4885, 0.3368], ["O", 0.3948, 0.3598, 0.9299], ["Sn", 0.1902, 0.3233, 0.3287], ["O", 0.6138, 0.1576, 0.3595], ["O", 0.7183, 0.0306, 0.8447], ["Sn", 0.7798, 0.5826, 0.4032], ["O", 0.2264, 0.3358, 0.1465], ["O", 0.834, 0.5766, 0.2373], ["O", 0.4726, 0.0208, 0.2313], ["O", 0.7834, 0.6197, 0.885], ["O", 0.3991, 0.1208, 0.4948], ["O", 0.1468, 0.5796, 0.5378]]}, "structure_after_r2scan": {"lattice_angstrom": [[11.696, -0.311, 0.132], [-0.311, 11.57, -0.363], [0.132, -0.363, 11.315]], "sites_fractional": [["O", 0.3162, 0.0962, 0.0119], ["O", 0.0576, 0.967, 0.3404], ["O", 0.4414, 0.8672, 0.6849], ["O", 0.2025, 0.7242, 0.6897], ["Sn", 0.2682, 0.456, 0.0156], ["Sn", 0.6027, 0.3542, 0.1415], ["Al", 0.481, 0.6392, 0.1377], ["Sn", 0.9843, 0.8725, 0.8654], ["O", 0.1793, 0.354, 0.8895], ["O", 0.567, 0.2423, 0.9893], ["O", 0.8477, 0.1961, 0.96], ["Sn", 0.2817, 0.869, 0.7522], ["O", 0.8309, 0.4408, 0.4609], ["O", 0.4828, 0.2387, 0.189], ["O", 0.7609, 0.1489, 0.6165], ["Sn", 0.195, 0.549, 0.7108], ["Al", 0.6358, 0.8705, 0.4408], ["O", 0.4689, 0.2922, 0.7247], ["O", 0.6291, 0.4763, 0.3667], ["Al", 0.4684, 0.8224, 0.9554], ["O", 0.1423, 0.9494, 0.8293], ["Sn", 0.0456, 0.6952, 0.5995], ["O", 0.0993, 0.8218, 0.4982], ["Sn", 0.7924, 0.0379, 0.0067], ["O", 0.4916, 0.9705, 0.9198], ["O", 0.2893, 0.8451, 0.3467], ["Sn", 0.4784, 0.1006, 0.0543], ["O", 0.059, 0.4344, 0.3207], ["O", 0.6858, 0.2685, 0.7855], ["O", 0.6159, 0.8675, 0.2738], ["O", 0.7267, 0.9952, 0.4102], ["O", 0.8733, 0.8943, 0.9967], ["O", 0.9269, 0.6193, 0.0505], ["Sn", 0.4787, 0.4234, 0.6086], ["O", 0.4919, 0.4798, 0.1785], ["O", 0.0947, 0.0758, 0.5878], ["O", 0.0837, 0.1578, 0.9672], ["O", 0.9395, 0.7959, 0.7077], ["O", 0.8506, 0.2034, 0.4003], ["Sn", 0.9926, 0.5294, 0.1823], ["Sn", 0.5858, 0.9332, 0.761], ["Sn", 0.1942, 0.1673, 0.1047], ["O", 0.6185, 0.3237, 0.5655], ["Sn", 0.9028, 0.2336, 0.2298], ["O", 0.1301, 0.5485, 0.0744], ["O", 0.1928, 0.2647, 0.4879], ["O", 0.2818, 0.9863, 0.632], ["O", 0.6783, 0.4396, 0.0091], ["Sn", 0.4527, 0.5128, 0.3602], ["O", 0.3223, 0.8024, 0.9067], ["Sn", 0.2027, 0.7028, 0.0024], ["Sn", 0.6589, 0.0372, 0.2612], ["Sn", 0.8085, 0.7974, 0.5893], ["O", 0.4344, 0.347, 0.4291], ["O", 0.6371, 0.0428, 0.0863], ["O", 0.3468, 0.6067, 0.0679], ["O", 0.0234, 0.5725, 0.7273], ["Sn", 0.1336, 0.8251, 0.2951], ["Al", 0.4252, 0.989, 0.5747], ["O", 0.2743, 0.1724, 0.2699], ["Sn", 0.0061, 0.3134, 0.9396], ["Sn", 0.5697, 0.3686, 0.8711], ["O", 0.2409, 0.5755, 0.8766], ["Al", 0.6116, 0.2057, 0.6588], ["O", 0.4612, 0.6736, 0.2936], ["O", 0.6176, 0.6663, 0.0754], ["O", 0.9563, 0.3581, 0.1165], ["Sn", 0.4302, 0.1821, 0.3479], ["O", 0.9313, 0.4451, 0.8946], ["O", 0.7202, 0.666, 0.6548], ["O", 0.1581, 0.8231, 0.1207], ["Sn", 0.8236, 0.1633, 0.781], ["Al", 0.663, 0.6452, 0.7924], ["O", 0.7149, 0.7442, 0.4331], ["O", 0.9071, 0.6782, 0.4961], ["Al", 0.1522, 0.5505, 0.3811], ["O", 0.9388, 0.0243, 0.797], ["O", 0.0519, 0.7252, 0.9051], ["O", 0.2411, 0.1944, 0.7232], ["O", 0.0663, 0.1937, 0.2335], ["Sn", 0.7109, 0.323, 0.4143], ["Al", 0.8244, 0.0789, 0.492], ["Sn", 0.4422, 0.853, 0.2808], ["Al", 0.9479, 0.5931, 0.8771], ["Al", 0.0428, 0.9582, 0.4944], ["Sn", 0.0948, 0.1065, 0.7716], ["O", 0.7414, 0.3081, 0.2291], ["O", 0.6736, 0.895, 0.608], ["O", 0.8272, 0.0783, 0.1829], ["O", 0.4615, 0.5664, 0.5324], ["Al", 0.3104, 0.3189, 0.7934], ["O", 0.31, 0.4292, 0.6859], ["O", 0.9849, 0.2407, 0.7671], ["Sn", 0.7604, 0.5972, 0.0561], ["O", 0.451, 0.7978, 0.1049], ["O", 0.0848, 0.6533, 0.3], ["O", 0.897, 0.9572, 0.5359], ["O", 0.5817, 0.7723, 0.8513], ["O", 0.4917, 0.9092, 0.4552], ["Al", 0.236, 0.1455, 0.5645], ["O", 0.5353, 0.071, 0.6644], ["O", 0.5741, 0.5098, 0.7742], ["O", 0.2778, 0.4811, 0.3391], ["O", 0.3956, 0.3775, 0.9198], ["Sn", 0.1857, 0.3145, 0.3282], ["O", 0.6063, 0.175, 0.3698], ["O", 0.7185, 0.0254, 0.8411], ["Sn", 0.7726, 0.5852, 0.4103], ["O", 0.2268, 0.3384, 0.1358], ["O", 0.8272, 0.5667, 0.238], ["O", 0.4642, 0.0286, 0.2345], ["O", 0.7904, 0.6308, 0.8796], ["O", 0.3742, 0.1136, 0.4961], ["O", 0.1466, 0.5662, 0.5334]]}, "run_times": ["r²SCAN and HSE06 on the channel's crystal in our DFT code (8 atoms): 279 s on 16 vCPUs (AMD EPYC).", "melt, quench and vibrations of the glass with PET-MAD, 6 runs (114 atoms): 1,437 to 2,734 s each on 4 vCPUs (AMD EPYC, Intel Xeon).", "r²SCAN relaxation of the glass in our DFT code, 6 runs (114 atoms): 235 to 470 s each on 16 vCPUs (AMD EPYC, Intel Xeon).", "levels of the glass in our DFT code, once with HSE06 and twice with dielectric-dependent PBE0, 6 runs (114 atoms): 297 to 503 s each on 16 vCPUs (AMD EPYC, Intel Xeon).", "melt and quench of the insulator on the channel with PET-MAD, 10 runs (254 atoms): 632 to 1,002 s each on 16 vCPUs (Intel Xeon).", "r²SCAN relaxation of the stack in our DFT code, 10 runs (254 atoms): 338 to 625 s each on 16 vCPUs (AMD EPYC, Intel Xeon)."]}